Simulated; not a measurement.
{"formula": "InGa2Sb3", "space_group": "Cc", "property": "Seebeck coefficient against doping and temperature", "of": {"carriers": "holes"}, "method": {"name": "Boltzmann equation at a constant relaxation time, on HSE06's bands with spin–orbit coupling, as our own script fitted them to its levels and r²SCAN's", "program": "The DFT code and BoltzTraP2 26.3.1", "known_error": "In our tests on five undoped semimetals at 300 K, it had the wrong sign in two, and missed the measured coefficients by 8 to 79 μV/K, while it gave another, Fe₂VAl, a false gap of about 1 eV. In later tests with the DFT code on ScAs and WSi₂, whose bands overlap by over 1 eV, it had the right signs, and missed their small coefficients by up to 7 μV/K. In our tests on 16 doped crystals with gaps under 1 eV in r²SCAN, it missed 66 measured coefficients by 20 μV/K in the median, and nine in ten by under 70."}, "notes": ["BoltzTraP2 interpolated the bands from 276 k-points that symmetry leaves distinct, and misses further points near the edges by about 3 meV.", "Each mass is that of one parabolic band with as many holes and the same conductivity or Seebeck coefficient. Those are of the holes alone, and count the undoped crystal's own among them.", "The values without an axis are for grains of all orientations side by side. In so low a symmetry the axes are the conductivity's principal ones, which are found anew at each doping and temperature.", "While one sign of carrier conducts, the coefficient depends on how the relaxation time changes with energy, and not on its length. The second set of values has scattering in proportion to the density of states, which in doped crystals missed measurements by more, nearly always falling short, and sometimes had the wrong sign.", "Doping only moves the Fermi level in the static crystal's bands, which is crude at 10²¹ per cm³. Phonon drag and polarons are left out, and whether the crystal can be so doped or so heated isn't calculated.", "The remaining notes are on the crystal's structure and ground state.", "The ground state's two gaps alone don't show whether spin–orbit coupling has inverted the bands.", "With spin–orbit coupling a gap in r²SCAN+rVV10 is usually too narrow, unless the bands are inverted, so it needn't be nearer the real one than the gap without."], "caution": "Some of these results are doubtful; see the notes after them.", "values": {"net_doping_per_cm3": [1e+18, 1e+19, 1e+20, 1e+21], "seebeck_coefficient_microvolt_per_K": {"300 K": [390, 198, 65, null], "600 K": [452, 288, 122, null], "900 K": [34, 332, 170, null]}, "seebeck_coefficient_with_scattering_by_density_of_states_microvolt_per_K": {"300 K": [331, 150, 32, null], "600 K": [-134, 215, 69, null], "900 K": [-264, -18, 100, null]}, "seebeck_coefficient_by_axis_microvolt_per_K": {"best conducting": {"300 K": [384, 194, 65, null], "600 K": [451, 285, 124, null], "900 K": [49, 333, 172, null]}, "second": {"300 K": [391, 198, 64, null], "600 K": [451, 286, 120, null], "900 K": [36, 329, 167, null]}, "third": {"300 K": [396, 205, 65, null], "600 K": [454, 292, 123, null], "900 K": [16, 333, 171, null]}}, "conductivity_over_relaxation_time_1e18_per_ohm_m_s": {"300 K": [0.092, 0.92, 8.1, null], "600 K": [0.089, 0.85, 7.8, null], "900 K": [0.21, 0.8, 7.3, null]}, "conductivity_over_relaxation_time_by_axis_1e18_per_ohm_m_s": {"best conducting": {"300 K": [0.1, 1.0, 8.4, null], "600 K": [0.095, 0.91, 8.1, null], "900 K": [0.21, 0.85, 7.8, null]}, "second": {"300 K": [0.093, 0.94, 8.2, null], "600 K": [0.09, 0.86, 7.8, null], "900 K": [0.21, 0.81, 7.3, null]}, "third": {"300 K": [0.081, 0.83, 7.8, null], "600 K": [0.082, 0.79, 7.4, null], "900 K": [0.2, 0.76, 7.0, null]}}, "undoped_seebeck_coefficient_microvolt_per_K": {"300 K": -538, "600 K": -268, "900 K": -208}, "undoped_seebeck_coefficient_with_scattering_by_density_of_states_microvolt_per_K": {"300 K": -651, "600 K": -314, "900 K": -217}, "undoped_seebeck_coefficient_by_axis_microvolt_per_K": {"best conducting": {"300 K": -536, "600 K": -267, "900 K": -216}, "second": {"300 K": -519, "600 K": -265, "900 K": -206}, "third": {"300 K": -558, "600 K": -272, "900 K": -203}}, "undoped_conductivity_over_relaxation_time_1e18_per_ohm_m_s": {"300 K": 0.00032, "600 K": 0.043, "900 K": 0.27}, "undoped_conductivity_over_relaxation_time_by_axis_1e18_per_ohm_m_s": {"best conducting": {"300 K": 0.00032, "600 K": 0.043, "900 K": 0.27}, "second": {"300 K": 0.00032, "600 K": 0.043, "900 K": 0.27}, "third": {"300 K": 0.00032, "600 K": 0.043, "900 K": 0.27}}, "undoped_carriers_of_each_sign_per_cm3": {"300 K": 350000000000000.0, "600 K": 6e+16, "900 K": 5.8e+17}, "fermi_level_below_the_valence_band_top_eV": {"300 K": [-0.05, 0.03, 0.17, null], "600 K": [-0.15, -0.03, 0.15, null], "900 K": [-0.27, -0.1, 0.12, null]}, "conductivity_mass_in_electron_masses": {"300 K": [0.31, 0.31, 0.35, null], "600 K": [0.33, 0.33, 0.36, null], "900 K": [0.35, 0.36, 0.38, null]}, "seebeck_mass_in_electron_masses": {"300 K": [0.45, 0.44, 0.48, null], "600 K": [0.46, 0.46, 0.5, null], "900 K": [0.49, 0.5, 0.53, null]}, "highest_power_factor_over_relaxation_time_1e10_W_per_m_K2_s": {"300 K": 4.0, "600 K": 12, "900 K": 24}, "doping_at_that_power_factor_per_cm3": {"300 K": 3e+19, "600 K": 1e+20, "900 K": 7e+20}, "seebeck_coefficient_at_that_power_factor_microvolt_per_K": {"300 K": 132, "600 K": 120, "900 K": 79}, "with_a_coefficient_of_at_least_100_microvolt_per_K": {"highest_power_factor_over_relaxation_time_1e10_W_per_m_K2_s": {"900 K": 24}, "doping_at_that_power_factor_per_cm3": {"900 K": 4e+20}, "seebeck_coefficient_at_that_power_factor_microvolt_per_K": {"900 K": 100}}, "gap_of_these_bands_eV": 0.4}, "structure": {"cell": {"a": 7.64, "b": 13.249, "c": 7.629, "beta": 109.3}, "sites": [["In", "4a", 0, 0.0855, 0], ["Ga", "4a", 0.0002, 0.4168, -0.0002], ["Ga", "4a", 0.4995, 0.246, 0.9993], ["Sb", "4a", 0.3652, 0.4079, 0.1119], ["Sb", "4a", 0.3684, 0.2412, 0.6294], ["Sb", "4a", 0.3898, 0.0817, 0.1312]], "relaxed_in": "r²SCAN+rVV10", "starting_structure": "a calculated one from the Alexandria database"}, "ground_state": {"method": "r²SCAN+rVV10", "program": "dft", "energy_above_hull_meV_per_atom": 7, "magnetic_order": "none"}, "notes_on_the_results": {"notes": ["The bands are r²SCAN's, corrected by a fit to HSE06's own levels at 38 k-points. Near the edges the fit misses a point that is left out of it by about 6 meV, on average.", "The bands have a gap of 0.40 eV, against a gap of 0.11 eV in r²SCAN with spin–orbit coupling. HSE06 was made self-consistent on a thin k-mesh, which can widen a narrow gap by about 0.05 eV.", "Within 0.3 eV of their top, the valence bands have maxima at Γ (one valley, shared by 2 bands).", "The undoped crystal's own electrons and holes change the coefficient by 10 μV/K or more up to 10¹⁸ per cm³ at 600 K and up to 10¹⁹ at 900 K, and the second set's often at heavier doping and lower temperature too. Those values hang on the gap, and on giving electrons and holes the same relaxation time.", "The undoped values hang on the gap, and the coefficient above all on the assumption that electrons and holes have the same relaxation time. At 300 and 600 K they hold only for a perfect crystal, since a real one's defects can outnumber so few carriers.", "A null Seebeck coefficient at one doping is where the Fermi level would lie over 0.5 eV beyond the gap, which wasn't calculated.", "The highest power factor is sought among the dopings of 10¹⁷ to 10²¹ per cm³ that give the coefficient the carriers' own sign, and leave the Fermi level within 0.5 eV of the gap. At 900 K its coefficient is under 100 μV/K in size, so the carriers' own conduction of heat would leave a poor thermoelectric.", "The remaining notes are on the crystal's structure and ground state.", "In r²SCAN+rVV10, a gap as narrow as this crystal's is often half the real one, or less."]}, "run_times": {"this_property": ["r²SCAN single point, 2 runs (12 atoms): 6 s (3×3×3 k-mesh) and 38 s (5×5×5 k-mesh) on 4 vCPUs.", "r²SCAN single point with band energies, 3 runs (12 atoms, 4×4×4 k-mesh): from 14 s (bands at 5 k-points) to 68 s (bands at 94 k-points) on 4 vCPUs, summing to 1.7 min.", "r²SCAN+SOC single point with band energies, 8 runs (12 atoms, 60 k-points): from 34 s (bands at 7 k-points) to 1.7 min (bands at 67 k-points) on 16 vCPUs (AMD EPYC), summing to 8.7 min.", "Gaussian-process model of a hybrid's correction to the bands, 3 runs: 1 to 2 s each on 4 vCPUs (AMD EPYC), summing to 5 s.", "HSE06+SOC single point with band energies, 4 runs (12 atoms, 18 k-points, light settings): from 2.5 min (bands at 6 k-points) to 5.3 min (bands at 9 k-points) on 32 vCPUs (AMD EPYC), summing to 14 min.", "BoltzTraP2, band interpolation and Boltzmann transport (12 atoms, 16 bands, 276 irreducible k-points): 14 s on 4 vCPUs (AMD EPYC).", "BoltzTraP2, band interpolation and search for valleys (12 atoms, 16 bands, 276 irreducible k-points): 10 s on 4 vCPUs (AMD EPYC).", "Together these used 10 vCPU-hours."]}}